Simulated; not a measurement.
{"material": "amorphous Hf₈₇Ta₁₃ oxide", "nominal_atomic_percent": {"Hf": 28.38, "O": 67.37, "Ta": 4.24}, "how_its_cells_were_made": "The learned potential PET-MAD-S 1.6 cooled 6 melts of about 98 atoms (starting temperature 4300 to 4500 K) at 94 to 99 K/ps, with its pressure corrected to DFT's, to 45% of their starting temperature, and then to 300 K in a few ps. VASP, in r²SCAN+rVV10 without spin, then relaxed each glass's atoms and volume at 0 K. Springs kept the hot anions from pairing. So fast a quench leaves more disorder than a real glass has, and the composition may really crystallise or unmix.", "cell": "Number 6 of 6. One cell's values scatter about the glass's.", "atoms_in_the_cell": {"Hf": 28, "O": 66, "Ta": 4}, "structure": {"method": "A learned potential's quench, last relaxed in r²SCAN+rVV10 by our DFT code.", "cubic_cell_side_angstrom": 10.741, "positions_angstrom": {"Hf": [[10.73, 7.51, 9.77], [4.64, 10.3, 0.03], [0.29, 4.38, 8.23], [8.46, 10.03, 7.25], [2.81, 3.94, 6.02], [3.05, 8.22, 5.16], [8.66, 2.87, 2.58], [2.55, 5.23, 0.18], [5.45, 6.48, 10.66], [7.55, 8.74, 0.19], [10.09, 10.59, 4.43], [2.58, 0.5, 4.65], [4.87, 0.75, 6.98], [1.28, 9.84, 7.73], [5.18, 2.28, 4.09], [2.67, 6.71, 7.96], [0.92, 5.55, 2.97], [1.46, 2.51, 2.57], [4.9, 5.43, 3.3], [10.59, 7.15, 5.74], [5.5, 2.85, 0.49], [5.74, 8.55, 7.96], [7.88, 1.21, 10.05], [5.53, 4.19, 8.44], [1.79, 8.68, 2.03], [8.18, 2.58, 6.52], [8.17, 6.14, 7.92], [8.52, 5.42, 0.38]], "O": [[1.33, 7.34, 4.16], [6.39, 10.13, 6.8], [2.24, 4.25, 1.88], [7.14, 6.88, 1.0], [4.53, 4.12, 4.78], [3.9, 5.01, 7.41], [9.87, 1.13, 10.34], [6.56, 6.26, 3.97], [9.17, 4.8, 9.28], [0.19, 9.68, 2.8], [8.23, 4.9, 2.34], [5.67, 8.44, 10.04], [10.21, 6.72, 7.82], [6.36, 4.69, 10.42], [1.27, 1.06, 1.23], [3.87, 6.77, 4.22], [7.17, 4.29, 7.34], [8.1, 9.85, 3.75], [6.16, 0.89, 0.79], [8.63, 7.34, 9.81], [4.24, 2.43, 8.06], [1.86, 6.76, 1.53], [1.77, 8.34, 8.99], [3.3, 1.84, 3.17], [9.93, 6.28, 3.86], [8.3, 1.29, 8.07], [4.33, 5.86, 1.41], [8.91, 0.79, 5.75], [1.61, 8.01, 6.58], [5.43, 3.54, 2.42], [9.82, 3.61, 6.91], [0.86, 1.46, 4.19], [9.69, 1.15, 2.61], [1.77, 3.04, 7.58], [3.66, 6.55, 9.73], [9.68, 8.9, 5.68], [3.59, 1.92, 5.68], [6.17, 2.03, 5.96], [7.06, 1.73, 3.19], [1.42, 5.46, 6.77], [6.14, 6.34, 8.58], [5.98, 9.3, 1.56], [1.99, 0.63, 8.81], [8.67, 6.15, 5.95], [8.39, 10.32, 1.11], [10.27, 6.22, 0.73], [5.25, 0.15, 3.92], [6.33, 2.43, 9.38], [1.26, 5.9, 9.43], [0.99, 10.44, 5.79], [7.65, 8.09, 7.43], [1.4, 3.5, 10.03], [3.51, 10.14, 6.17], [10.18, 9.56, 8.32], [3.85, 1.49, 10.71], [4.69, 10.31, 8.72], [7.56, 10.0, 9.33], [2.84, 9.5, 3.61], [10.54, 3.77, 2.58], [1.74, 4.35, 4.37], [0.24, 9.08, 0.4], [4.18, 7.74, 6.97], [7.96, 2.88, 0.71], [8.2, 3.63, 4.58], [3.13, 9.42, 0.83], [3.98, 3.9, 10.14]], "Ta": [[8.21, 5.48, 4.21], [6.75, 10.59, 2.8], [10.4, 0.1, 1.06], [2.7, 2.29, 9.26]]}}, "density": {"method": "The volume that VASP's r²SCAN+rVV10 gave after the learned potential's quench.", "known_error": "It was 4% from the measured density (root mean square) in 45 oxide glasses and dense films.", "g_per_cm3": 9.08}, "thermal_conductivity": {"method": "Calculated by the harmonic theory of Allen and Feldman, in r²SCAN+rVV10 without spin, by our plane-wave PAW DFT code. That relaxed the cell's atoms again at its volume, to 0.003 eV/Å, and found its force constants by perturbation theory, at 500 eV and Γ. They were interpolated to 4×4×4 wavevectors, with the long-ranged forces of the Born charges. A mode's diffusivity sums its couplings to the others by the heat flux, and we gave that sum's delta function a Gaussian's standard deviation of 1.1 meV, which is four spacings of the lower half of the modes. The modes have Bose–Einstein statistics, and the structure is frozen at every temperature. Anharmonicity, the long free paths of sound waves, any electrons' heat and a film's interfaces are left out.", "known_error": "It usually reads low, and it failed its check on films. For about 55 bulk oxide glasses at room temperature, it gave a median 0.8 of the measured value, and 0.65 to 1.1 for eight in ten. About a quarter of those were measured as diffusivities, which we multiplied by our own heat capacities. For 19 oxide and nitride films the median was 0.8 too, but that range was 0.5 to 1.6, and it predicted the changes between one laboratory's films no better than assuming none. In–Zn and In–Ga–Zn oxides read 0.45 to 0.75, and no oxide of Hf or Zr could be checked. Other temperatures are nearly unchecked, and the cold values can be much lower still, as Si₃N₄'s was at 100 K.", "cautions": ["Some of these results are doubtful; see the notes after them."], "at_300_k_w_per_m_k": 0.802, "along_x_y_and_z_at_300_k_w_per_m_k": [0.771, 0.818, 0.817], "by_temperature_w_per_m_k": {"100 K": 0.4, "150 K": 0.546, "200 K": 0.658, "250 K": 0.742, "300 K": 0.802, "400 K": 0.879, "500 K": 0.923, "600 K": 0.949}, "notes_on_the_results": {"cautions": ["In this cell, some interpolated modes away from Γ are imaginary, and are left out."]}}, "dielectric_response": {"method": "Perturbation theory in r²SCAN+rVV10 by our DFT code, on a shifted 2×2×2 mesh, with the ions' part from the harmonic modes at Γ. One soft mode can dominate that part in a cell.", "known_error": "These weren't themselves checked against measurements. In 356 oxide cells both constants were a median 2% above those of a method in VASP, whose static constant erred by about 25% against measured oxides. That one was 1.6 to 1.8 times too high for five of nine films with much La or Zr, and only 0.4 to 0.6 of the four highest measured constants, those of Nb₂O₅, SrTa₂O₆, LaLuO₃ and a bismuth borate.", "electronic_dielectric_constant": 4.31, "static_dielectric_constant": 18.5, "mean_born_charges_e": {"Hf": 5.02, "O": -2.47, "Ta": 5.6}}, "run_times": ["r²SCAN+rVV10 relaxation, perturbation theory with a field and Allen–Feldman sums in our DFT code (98 atoms): 860 s on 16 vCPUs (AMD EPYC)."]}